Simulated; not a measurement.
{"material": "amorphous Sc₀.₆Al₀.₄O₁.₅ on Si", "family": "amorphous insulators on silicon, germanium and other cubic channels", "design": {"channel": "Si", "host": "Sc", "guest": "Al", "share": 0.4, "nitrogen": 0}, "what": "one cell of amorphous Sc₀.₆Al₀.₄O₁.₅", "formula": "Al18Sc28O69", "method": "Quenched from the melt with the learned potential PET-MAD, which also gave the vibrations, and relaxed with its cell in r²SCAN (our DFT code). The gap with vibrations is from one snapshot, so its difference from the gap at rest is noisy. A gap is at Γ. It passes over one filled level for every 20 anions, and up to as many empty ones that are spread over fewer than ten atoms. Our DFT code is version 0.2.0, and VASP is version 6.6.1, in our patched build r10. PET-MAD gives forces in two ways, as the gradient of its energy and by a quicker direct prediction, which needn't agree with it. This cell was quenched with the gradient, and the glasses in the method's own check against measurements with the direct forces. The optical permittivity is from r²SCAN in VASP.", "check_against_measurements": {"summary": "This method failed its check, against internal photoemission from one group on 12 channels and photoemission from seven groups on silicon. Between channels, a change in the insulator's conduction edge over the channel's valence edge was 0.68 eV off (root mean square), where 0.5 was allowed and predicting no change gives 0.70. A change of insulator was 0.69 eV off for electrons, against 0.64, and 0.87 for holes, against 0.92. Without silica, both were about twice as far off as predicting no change. Against internal photoemission, the conduction edges of insulators other than silica lay 0.5 eV too low on silicon, on average, and 0.5 eV too high on germanium. Barriers for holes were 0.7 eV too high on average, and Al₂O₃'s and HfO₂'s on silicon 0.9 to 2.3 eV too high. Nine of the alloy channels weren't compared, SiGe among them. The channel's gap, which the barrier for electrons subtracts, is unchecked, as are the density, the permittivity and the bonds.", "properties": {}}, "caveats": ["By our own rule, a cell is partly crystallised if its cations' strongest Bragg peak is over half a perfect crystal's. Glassy ones have 0.15 to 0.4 of it, and some lie between.", "The hybrid's gaps of these glasses can miss those of real films by about 2 eV either way. Silica's is 9.9 eV against a measured 8.9 (Afanas'ev and Stesmans, 2000)."], "quench_ps": 14.1, "partly_crystallised": false, "density_g_cm3": 3.478, "optical_permittivity_zz": 3.665, "gap_ev": {"r2scan": 4.322, "hse06": 5.479, "dielectric_dependent_pbe0": 6.452, "dielectric_dependent_pbe0_with_vibrations": 6.216}, "cations": {"Al": {"anions_around": 4.444, "median_bond_angstrom": 1.788}, "Sc": {"anions_around": 5.964, "median_bond_angstrom": 2.124}}, "largest_force_left_ev_angstrom": 0.036, "structure_from_learned_potential": {"lattice_angstrom": [[11.089, 0.0, 0.0], [0.0, 11.089, 0.0], [0.0, 0.0, 11.089]], "sites_fractional": [["Al", 0.7032, 0.2577, 0.031], ["O", 0.2389, 0.8032, 0.0141], ["O", 0.4498, 0.9477, 0.0312], ["O", 0.571, 0.64, 0.3193], ["O", 0.289, 0.7945, 0.3006], ["O", 0.4893, 0.9317, 0.2879], ["Al", 0.2419, 0.1975, 0.1757], ["Al", 0.5417, 0.5573, 0.1718], ["O", 0.5549, 0.8412, 0.6971], ["Sc", 0.9793, 0.1647, 0.5932], ["O", 0.1265, 0.2874, 0.6078], ["O", 0.8422, 0.2981, 0.5813], ["Sc", 0.8583, 0.4977, 0.5966], ["Sc", 0.9933, 0.0018, 0.364], ["Sc", 0.9916, 0.2545, 0.0097], ["O", 0.6141, 0.0381, 0.5399], ["O", 0.3452, 0.1402, 0.6068], ["Sc", 0.4692, 0.761, 0.4076], ["O", 0.9136, 0.5747, 0.9463], ["O", 0.9405, 0.5075, 0.2016], ["Sc", 0.2932, 0.6907, 0.1538], ["Al", 0.4559, 0.3196, 0.9732], ["O", 0.6076, 0.1887, 0.3477], ["O", 0.3168, 0.4104, 0.6561], ["Al", 0.7662, 0.7214, 0.1569], ["Sc", 0.2298, 0.4255, 0.0573], ["O", 0.0173, 0.4948, 0.7019], ["O", 0.2231, 0.0437, 0.149], ["O", 0.9162, 0.1096, 0.7576], ["O", 0.5019, 0.4756, 0.0253], ["O", 0.4408, 0.3952, 0.4164], ["O", 0.5017, 0.5275, 0.7601], ["O", 0.4856, 0.6433, 0.546], ["O", 0.7847, 0.8936, 0.6913], ["Sc", 0.523, 0.1523, 0.6571], ["Sc", 0.6288, 0.5208, 0.8932], ["O", 0.649, 0.8161, 0.4588], ["O", 0.8958, 0.307, 0.866], ["O", 0.8087, 0.675, 0.306], ["Al", 0.3465, 0.5, 0.7843], ["Al", 0.3149, 0.4804, 0.3688], ["O", 0.6545, 0.9195, 0.9181], ["Sc", 0.7542, 0.2868, 0.7518], ["O", 0.7112, 0.6847, 0.861], ["O", 0.263, 0.6325, 0.7637], ["O", 0.5993, 0.3046, 0.6161], ["Sc", 0.5085, 0.4668, 0.5752], ["Al", 0.6063, 0.7965, 0.8394], ["O", 0.0398, 0.1856, 0.4023], ["O", 0.3546, 0.8385, 0.5366], ["Al", 0.5287, 0.8614, 0.1444], ["Sc", 0.4093, 0.733, 0.688], ["Sc", 0.2203, 0.2057, 0.4645], ["Sc", 0.2521, 0.2398, 0.7549], ["O", 0.4663, 0.7382, 0.881], ["Al", 0.7823, 0.4445, 0.2005], ["O", 0.738, 0.1039, 0.0088], ["O", 0.833, 0.3593, 0.3338], ["Sc", 0.9368, 0.8267, 0.6088], ["Sc", 0.1943, 0.7678, 0.4602], ["Al", 0.3667, 0.8498, 0.9317], ["O", 0.1135, 0.2929, 0.163], ["Sc", 0.6503, 0.013, 0.3596], ["O", 0.6885, 0.5008, 0.4965], ["O", 0.0208, 0.7823, 0.4149], ["O", 0.6572, 0.1192, 0.779], ["O", 0.0663, 0.4232, 0.9679], ["O", 0.194, 0.9986, 0.4366], ["O", 0.9375, 0.9948, 0.5312], ["O", 0.3174, 0.3956, 0.8981], ["O", 0.3118, 0.8862, 0.7841], ["O", 0.84, 0.6756, 0.5321], ["O", 0.6849, 0.8609, 0.1719], ["O", 0.3466, 0.2902, 0.1031], ["O", 0.7848, 0.4741, 0.7596], ["O", 0.328, 0.1739, 0.3114], ["Sc", 0.5552, 0.077, 0.9456], ["O", 0.9585, 0.7513, 0.7837], ["Sc", 0.3099, 0.9837, 0.2998], ["Sc", 0.7892, 0.0122, 0.8337], ["Sc", 0.8383, 0.9776, 0.1236], ["O", 0.0001, 0.9232, 0.1977], ["O", 0.8245, 0.3284, 0.0959], ["Sc", 0.0137, 0.3638, 0.3236], ["Sc", 0.1407, 0.7728, 0.8025], ["O", 0.1535, 0.5889, 0.1025], ["O", 0.5521, 0.2202, 0.0765], ["O", 0.6428, 0.3352, 0.902], ["O", 0.1278, 0.8227, 0.6287], ["O", 0.136, 0.0844, 0.6954], ["O", 0.865, 0.7881, 0.0445], ["O", 0.2479, 0.5948, 0.4616], ["O", 0.9684, 0.0679, 0.0054], ["Al", 0.0549, 0.0758, 0.8359], ["Al", 0.0093, 0.5398, 0.066], ["O", 0.8167, 0.0342, 0.2954], ["O", 0.6194, 0.4156, 0.2351], ["Sc", 0.4927, 0.2882, 0.2572], ["O", 0.4726, 0.7141, 0.1273], ["Al", 0.9434, 0.4562, 0.8388], ["O", 0.0868, 0.9273, 0.8783], ["Al", 0.6589, 0.8974, 0.5971], ["Al", 0.6948, 0.6554, 0.4282], ["Sc", 0.2557, 0.971, 0.6273], ["Al", 0.9366, 0.6513, 0.3972], ["O", 0.9962, 0.5117, 0.452], ["O", 0.4332, 0.1927, 0.8521], ["O", 0.7044, 0.5815, 0.1099], ["O", 0.1386, 0.1981, 0.898], ["Al", 0.8603, 0.7149, 0.9011], ["Sc", 0.1484, 0.4664, 0.576], ["O", 0.3555, 0.5219, 0.2193], ["Sc", 0.1056, 0.9398, 0.0587], ["Sc", 0.7046, 0.3176, 0.4452], ["O", 0.1932, 0.3778, 0.3929]]}, "structure_after_r2scan": {"lattice_angstrom": [[11.127, 0.088, -0.121], [0.088, 11.14, 0.011], [-0.121, 0.011, 10.972]], "sites_fractional": [["Al", 0.7037, 0.2561, 0.033], ["O", 0.2399, 0.8023, 0.0116], ["O", 0.4527, 0.9465, 0.0287], ["O", 0.571, 0.64, 0.3194], ["O", 0.2887, 0.7965, 0.3], ["O", 0.4895, 0.9306, 0.2882], ["Al", 0.2442, 0.1961, 0.1738], ["Al", 0.5418, 0.5562, 0.1734], ["O", 0.5528, 0.8441, 0.698], ["Sc", 0.9796, 0.1676, 0.5928], ["O", 0.1268, 0.2884, 0.6079], ["O", 0.8415, 0.2998, 0.5804], ["Sc", 0.8593, 0.495, 0.5956], ["Sc", 0.9931, 0.0063, 0.3631], ["Sc", 0.9922, 0.2542, 0.0135], ["O", 0.6086, 0.0359, 0.5372], ["O", 0.342, 0.1392, 0.6084], ["Sc", 0.4686, 0.7605, 0.4081], ["O", 0.911, 0.5735, 0.9449], ["O", 0.9408, 0.5049, 0.1997], ["Sc", 0.2921, 0.6896, 0.1544], ["Al", 0.455, 0.3199, 0.9734], ["O", 0.6079, 0.1895, 0.3466], ["O", 0.317, 0.4098, 0.6556], ["Al", 0.7657, 0.7189, 0.1536], ["Sc", 0.2291, 0.4254, 0.0586], ["O", 0.0176, 0.4923, 0.7039], ["O", 0.2255, 0.0434, 0.1483], ["O", 0.9128, 0.1125, 0.7557], ["O", 0.5027, 0.4731, 0.027], ["O", 0.4432, 0.396, 0.4173], ["O", 0.5012, 0.5245, 0.7627], ["O", 0.4838, 0.6442, 0.548], ["O", 0.7848, 0.895, 0.6881], ["Sc", 0.5224, 0.1546, 0.6513], ["Sc", 0.6312, 0.5202, 0.8975], ["O", 0.648, 0.8131, 0.46], ["O", 0.8973, 0.3066, 0.8676], ["O", 0.8081, 0.6716, 0.3045], ["Al", 0.347, 0.4996, 0.784], ["Al", 0.3142, 0.4796, 0.3707], ["O", 0.66, 0.9199, 0.9173], ["Sc", 0.7548, 0.2862, 0.751], ["O", 0.7112, 0.6837, 0.8578], ["O", 0.2649, 0.6335, 0.7624], ["O", 0.6014, 0.3045, 0.6131], ["Sc", 0.5124, 0.469, 0.5777], ["Al", 0.607, 0.7977, 0.8413], ["O", 0.038, 0.1879, 0.4013], ["O", 0.3525, 0.8395, 0.5355], ["Al", 0.5277, 0.8588, 0.1458], ["Sc", 0.4093, 0.7337, 0.6891], ["Sc", 0.2196, 0.2051, 0.4648], ["Sc", 0.252, 0.2385, 0.7577], ["O", 0.4699, 0.7381, 0.8821], ["Al", 0.7831, 0.4444, 0.2006], ["O", 0.7383, 0.1034, 0.0089], ["O", 0.8353, 0.3651, 0.3384], ["Sc", 0.9373, 0.8284, 0.6068], ["Sc", 0.1931, 0.7676, 0.4591], ["Al", 0.3682, 0.8473, 0.9331], ["O", 0.1167, 0.2931, 0.1649], ["Sc", 0.6493, 0.0143, 0.3574], ["O", 0.6872, 0.5038, 0.4981], ["O", 0.0184, 0.7815, 0.415], ["O", 0.6544, 0.1193, 0.7773], ["O", 0.0657, 0.4228, 0.9694], ["O", 0.1919, 0.0015, 0.4357], ["O", 0.9392, 0.9969, 0.5308], ["O", 0.3158, 0.3972, 0.8988], ["O", 0.3107, 0.8848, 0.785], ["O", 0.8413, 0.6742, 0.532], ["O", 0.6836, 0.8573, 0.1704], ["O", 0.3473, 0.289, 0.1037], ["O", 0.7852, 0.4726, 0.7586], ["O", 0.3293, 0.1736, 0.3132], ["Sc", 0.5571, 0.0767, 0.9445], ["O", 0.9602, 0.7513, 0.784], ["Sc", 0.311, 0.9842, 0.3028], ["Sc", 0.7897, 0.0122, 0.8305], ["Sc", 0.8378, 0.9739, 0.121], ["O", 0.0024, 0.9247, 0.1971], ["O", 0.8249, 0.3249, 0.1], ["Sc", 0.0149, 0.3655, 0.3239], ["Sc", 0.1419, 0.7737, 0.8041], ["O", 0.1518, 0.5901, 0.102], ["O", 0.5536, 0.2208, 0.0761], ["O", 0.6461, 0.3355, 0.9019], ["O", 0.1273, 0.8247, 0.6282], ["O", 0.1341, 0.0864, 0.6969], ["O", 0.8645, 0.7849, 0.0442], ["O", 0.247, 0.5952, 0.4606], ["O", 0.9689, 0.0688, 0.0037], ["Al", 0.0527, 0.0782, 0.8373], ["Al", 0.0088, 0.5405, 0.0658], ["O", 0.8151, 0.0321, 0.2921], ["O", 0.622, 0.4151, 0.2398], ["Sc", 0.4905, 0.2905, 0.2566], ["O", 0.4692, 0.7138, 0.1276], ["Al", 0.943, 0.4544, 0.8395], ["O", 0.0856, 0.929, 0.8759], ["Al", 0.6552, 0.8962, 0.5971], ["Al", 0.6966, 0.6555, 0.4277], ["Sc", 0.2528, 0.9713, 0.6283], ["Al", 0.9364, 0.6513, 0.3991], ["O", 0.9985, 0.5123, 0.4528], ["O", 0.4325, 0.1956, 0.852], ["O", 0.7024, 0.5794, 0.1076], ["O", 0.1392, 0.1973, 0.9014], ["Al", 0.8602, 0.7142, 0.8977], ["Sc", 0.149, 0.4663, 0.5777], ["O", 0.3549, 0.5197, 0.2194], ["Sc", 0.1067, 0.9408, 0.058], ["Sc", 0.7018, 0.3232, 0.4401], ["O", 0.1947, 0.3782, 0.395]]}, "run_times": ["r²SCAN and HSE06 on the channel's crystal in our DFT code (8 atoms): 26 s on 16 vCPUs (Intel Xeon).", "melt and quench of the insulator on the channel with PET-MAD, 10 runs (229 atoms): 673 to 4,716 s each on 16 vCPUs (AMD EPYC, Intel Xeon).", "r²SCAN relaxation of the stack in our DFT code, 10 runs (229 atoms): 93 to 217 s each on 16 vCPUs (AMD EPYC).", "melt, quench and vibrations of the glass with PET-MAD, on its energy's gradient, 6 runs (115 atoms): 2,485 to 3,586 s each on 4 vCPUs (AMD EPYC, Intel Xeon).", "r²SCAN relaxation of the glass in our DFT code, 6 runs (115 atoms): 96 to 172 s each on 16 vCPUs (AMD EPYC, Intel Xeon).", "levels of the glass in our DFT code, once with HSE06 and twice with dielectric-dependent PBE0, 6 runs (115 atoms): 283 to 730 s each on 16 vCPUs (AMD EPYC, Intel Xeon)."]}